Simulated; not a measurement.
{"film": "amorphous Ga–Zn oxide (Ga:Zn = 5:1)", "defect": "none", "method": "Plane-wave PAW DFT in VASP 6.6.1, with the potentials In_d, Ga_d_GW, Zn, O and H, at 450 eV, in a periodic amorphous cell of about 72 metal atoms, made self-consistent at the one k-point (¼, ¼, ¼). Each run begins with a rough one in PBEsol, which in a charged cell gives a BRMIX warning, as it starts from neutral atoms. Every run is a single point at a structure that r²SCAN relaxed in our DFT code, in a cell that a learned potential had quenched. The O K edge is the absorption of X-rays by one O's 1s electron, in the dipole approximation, as the mean of three polarisations. The cell is made self-consistent, without spin, with a whole 1s electron or half of one taken from that O and from the cell, in the meta-GGA r²SCAN or LAK. With that density held, the empty levels are found at four special k-points. A line's energy is its level, plus the cost in total energy of the whole hole in the same functional, plus one constant for each method, which puts crystalline ZnO's highest peak at 537.6 eV, the median of seven published spectra, which span 1.1 eV. Lines are Gaussians, 1 eV wide at half height, and there are no vibrations or excitations of a second electron. Everything is for 528 to 548 eV. The edge is where the cross-section first reaches 0.25 Mb, the mean energy is weighted by it, and a peak is a maximum that stands out by 3% of the highest. An initial-state shift is the depth of r²SCAN's 1s level with no hole, less the mean in the perfect cell. The O were drawn at random. In, Ga and Zn count as bonded to O within 2.65, 2.35 and 2.5 Å, and to H within 2.45, 2.2 and 2.25, and H to O within 1.3.", "film's_making": "The film is modelled by 8 cubic, periodic and stoichiometric cells of 174 atoms, with no surface and no hydrogen of their own. A learned potential cooled each from a melt, at 10 K/ps from 1,900 to 700 K, at no pressure. r²SCAN relaxed the cells to zero pressure, though a cube keeps a shear stress of about 1 GPa, and aged them: it put a vacancy (neutral, and +2) or a proton at each O, or a hydride beside each metal atom, relaxed, undid that and relaxed again, and kept any form that was over 0.04 eV lower with no O–O or metal–metal bond. A wider search can still find lower ones. A sputtered or ALD film isn't made so, and its structure may differ.", "known_errors": "At three sites in r²SCAN with a whole hole, a 3×3×3 mesh in place of the four k-points changed the cross-section by 1% on average, and moved the edge and peaks by at most 0.1 eV, though a faint peak can come or go. No larger cell was tried, and no second code has repeated a spectrum.", "lab_check": "Six measured peaks of crystalline β-Ga₂O₃, In₂O₃ and Mg(OH)₂ were compared with our nearest ones. On the scale that we had fixed beforehand, from the highest peaks of ZnO and MgO, r²SCAN's with a whole hole were 1.0 eV off on average, or 30% of the peaks' spacing, which misses our bar of 15%. That matched different peaks of MgO, so after seeing the spectra we set the scale here on ZnO alone. On it the miss is 0.5 eV (15%) with a whole hole in either functional, which is no fresh test. Half a hole does as well on the oxides, but gives no separate first peak in the hydroxide. The heights weren't checked, and we found no measured spectrum of a film like these or of a defect.", "series": "O K edges: perfect cells of amorphous Ga–Zn oxide (Ga:Zn = 5:1)", "cell": {"name": "cell 8", "atoms": "Ga60 Zn12 O102", "side_Å": 12.8, "film's_density_g/cm³": 5.2}, "atoms": [{"O": "atom 90", "neighbours_(and_how_many_O_each_metal_has)": "Ga at 1.83 Å (4 O), Ga at 1.93 Å (5 O), Ga at 1.94 Å (5 O)", "initial-state_shift_in_r²SCAN_eV": -0.37, "cross-section_in_Mb_at_every_0.5_eV_from_528_eV": {"r²SCAN, whole hole": "0.00 0.00 0.00 0.00 0.00 0.00 0.00 0.03 0.07 0.17 0.37 0.64 0.96 1.13 1.07 0.98 0.89 0.85 0.78 0.62 0.53 0.48 0.48 0.50 0.59 0.78 0.86 0.78 0.70 0.63 0.56 0.46 0.36 0.30 0.33 0.37 0.41 0.45 0.46 0.45 0.45"}, "peaks_in_eV_(and_Mb)": {"r²SCAN, whole hole": "534.5 (1.14), 540.9 (0.86)", "r²SCAN, half a hole": "535.5 (1.11), 541.5 (0.98)", "LAK, whole hole": "534.6 (1.11), 540.9 (0.80)"}, "edge_eV": {"r²SCAN, whole hole": 532.73, "r²SCAN, half a hole": 532.95, "LAK, whole hole": 532.68}, "mean_energy_eV": {"r²SCAN, whole hole": 539.25, "r²SCAN, half a hole": 539.68, "LAK, whole hole": 539.22}}, {"O": "atom 152", "neighbours_(and_how_many_O_each_metal_has)": "Ga at 1.82 Å (4 O), Ga at 1.86 Å (4 O), Zn at 2.03 Å (4 O)", "initial-state_shift_in_r²SCAN_eV": 0.1, "cross-section_in_Mb_at_every_0.5_eV_from_528_eV": {"r²SCAN, whole hole": "0.00 0.00 0.00 0.00 0.00 0.00 0.00 0.02 0.08 0.22 0.57 0.96 1.04 0.90 0.77 0.86 1.04 1.08 0.94 0.80 0.65 0.63 0.73 0.76 0.68 0.61 0.62 0.52 0.38 0.31 0.28 0.27 0.28 0.31 0.32 0.34 0.37 0.39 0.38 0.35 0.34"}, "peaks_in_eV_(and_Mb)": {"r²SCAN, whole hole": "533.9 (1.05), 536.3 (1.09), 539.3 (0.77), 546.6 (0.39)", "r²SCAN, half a hole": "534.1 (0.83), 536.9 (1.15), 539.6 (0.98), 546.3 (0.46)", "LAK, whole hole": "533.8 (1.01), 536.2 (1.13), 539.4 (0.71), 546.6 (0.38)"}, "edge_eV": {"r²SCAN, whole hole": 532.56, "r²SCAN, half a hole": 532.58, "LAK, whole hole": 532.49}, "mean_energy_eV": {"r²SCAN, whole hole": 538.65, "r²SCAN, half a hole": 539.11, "LAK, whole hole": 538.58}}, {"O": "atom 127", "neighbours_(and_how_many_O_each_metal_has)": "Ga at 1.83 Å (4 O), Ga at 1.87 Å (4 O), Ga at 1.89 Å (5 O)", "initial-state_shift_in_r²SCAN_eV": 0.4, "cross-section_in_Mb_at_every_0.5_eV_from_528_eV": {"r²SCAN, whole hole": "0.00 0.00 0.00 0.00 0.00 0.00 0.00 0.00 0.01 0.03 0.10 0.25 0.49 0.83 1.21 1.41 1.39 1.23 1.11 1.11 1.04 0.88 0.72 0.62 0.56 0.54 0.52 0.47 0.44 0.38 0.33 0.29 0.27 0.27 0.30 0.35 0.38 0.35 0.33 0.31 0.31"}, "peaks_in_eV_(and_Mb)": {"r²SCAN, whole hole": "535.7 (1.42), 545.9 (0.38)", "r²SCAN, half a hole": "537.6 (1.48), 545.5 (0.44)", "LAK, whole hole": "535.6 (1.41), 546.0 (0.36)"}, "edge_eV": {"r²SCAN, whole hole": 533.51, "r²SCAN, half a hole": 533.76, "LAK, whole hole": 533.5}, "mean_energy_eV": {"r²SCAN, whole hole": 538.86, "r²SCAN, half a hole": 539.42, "LAK, whole hole": 538.84}}, {"O": "atom 146", "neighbours_(and_how_many_O_each_metal_has)": "Ga at 1.79 Å (4 O), Ga at 1.96 Å (5 O), Zn at 1.97 Å (4 O)", "initial-state_shift_in_r²SCAN_eV": -0.41, "cross-section_in_Mb_at_every_0.5_eV_from_528_eV": {"r²SCAN, whole hole": "0.00 0.00 0.00 0.00 0.00 0.00 0.01 0.06 0.13 0.25 0.51 0.86 1.11 1.10 1.05 1.07 0.87 0.62 0.55 0.59 0.67 0.74 0.76 0.66 0.59 0.60 0.61 0.61 0.60 0.55 0.49 0.43 0.37 0.33 0.30 0.27 0.26 0.24 0.22 0.23 0.26"}, "peaks_in_eV_(and_Mb)": {"r²SCAN, whole hole": "534.2 (1.14), 538.8 (0.76)", "r²SCAN, half a hole": "535.5 (1.26), 538.6 (0.88), 541.6 (0.81)", "LAK, whole hole": "534.1 (1.11), 538.7 (0.76)"}, "edge_eV": {"r²SCAN, whole hole": 532.49, "r²SCAN, half a hole": 532.53, "LAK, whole hole": 532.44}, "mean_energy_eV": {"r²SCAN, whole hole": 538.54, "r²SCAN, half a hole": 538.99, "LAK, whole hole": 538.49}}, {"O": "atom 106", "neighbours_(and_how_many_O_each_metal_has)": "Ga at 1.87 Å (4 O), Ga at 1.89 Å (4 O), Ga at 2.03 Å (5 O), Zn at 2.49 Å (5 O)", "initial-state_shift_in_r²SCAN_eV": 0.08, "cross-section_in_Mb_at_every_0.5_eV_from_528_eV": {"r²SCAN, whole hole": "0.00 0.00 0.00 0.00 0.00 0.00 0.00 0.01 0.04 0.15 0.39 0.72 1.05 1.19 1.06 0.87 0.75 0.75 0.77 0.77 0.77 0.83 0.84 0.82 0.78 0.68 0.60 0.57 0.51 0.45 0.42 0.38 0.34 0.33 0.33 0.33 0.31 0.34 0.37 0.35 0.33"}, "peaks_in_eV_(and_Mb)": {"r²SCAN, whole hole": "534.5 (1.19), 538.7 (0.84)", "r²SCAN, half a hole": "534.8 (1.02), 539.7 (1.02), 546.5 (0.43)", "LAK, whole hole": "534.4 (1.13), 538.6 (0.80), 546.9 (0.37)"}, "edge_eV": {"r²SCAN, whole hole": 532.74, "r²SCAN, half a hole": 532.73, "LAK, whole hole": 532.68}, "mean_energy_eV": {"r²SCAN, whole hole": 538.88, "r²SCAN, half a hole": 539.32, "LAK, whole hole": 538.87}}, {"O": "atom 118", "neighbours_(and_how_many_O_each_metal_has)": "Ga at 1.85 Å (4 O), Ga at 2.02 Å (4 O), Ga at 2.06 Å (5 O), Ga at 2.13 Å (6 O)", "initial-state_shift_in_r²SCAN_eV": 0.58, "cross-section_in_Mb_at_every_0.5_eV_from_528_eV": {"r²SCAN, whole hole": "0.00 0.00 0.00 0.00 0.00 0.00 0.00 0.00 0.01 0.05 0.16 0.46 0.95 1.34 1.36 1.08 0.89 0.85 0.78 0.74 0.89 1.06 1.04 0.93 0.75 0.56 0.52 0.52 0.56 0.55 0.47 0.40 0.36 0.31 0.28 0.29 0.27 0.24 0.24 0.25 0.24"}, "peaks_in_eV_(and_Mb)": {"r²SCAN, whole hole": "534.7 (1.40), 538.6 (1.07), 542.2 (0.57)", "r²SCAN, half a hole": "535.1 (1.20), 539.1 (1.37), 542.1 (0.80)", "LAK, whole hole": "534.7 (1.36), 538.6 (1.03), 542.3 (0.55)"}, "edge_eV": {"r²SCAN, whole hole": 533.2, "r²SCAN, half a hole": 533.19, "LAK, whole hole": 533.14}, "mean_energy_eV": {"r²SCAN, whole hole": 538.74, "r²SCAN, half a hole": 539.24, "LAK, whole hole": 538.74}}, {"O": "atom 114", "neighbours_(and_how_many_O_each_metal_has)": "Ga at 1.84 Å (4 O), Ga at 1.88 Å (5 O), Ga at 1.93 Å (5 O)", "initial-state_shift_in_r²SCAN_eV": -0.3, "cross-section_in_Mb_at_every_0.5_eV_from_528_eV": {"r²SCAN, whole hole": "0.00 0.00 0.00 0.00 0.00 0.00 0.00 0.01 0.05 0.13 0.30 0.55 0.82 1.02 1.09 1.00 0.85 0.71 0.65 0.75 0.94 0.95 0.88 0.84 0.79 0.74 0.66 0.59 0.58 0.56 0.52 0.46 0.41 0.35 0.28 0.26 0.27 0.26 0.26 0.29 0.32"}, "peaks_in_eV_(and_Mb)": {"r²SCAN, whole hole": "534.9 (1.10), 538.2 (0.97)", "r²SCAN, half a hole": "535.3 (1.05), 540.2 (1.04)", "LAK, whole hole": "535.0 (1.08), 538.1 (0.88)"}, "edge_eV": {"r²SCAN, whole hole": 532.89, "r²SCAN, half a hole": 533.0, "LAK, whole hole": 532.87}, "mean_energy_eV": {"r²SCAN, whole hole": 538.97, "r²SCAN, half a hole": 539.53, "LAK, whole hole": 538.95}}, {"O": "atom 77", "neighbours_(and_how_many_O_each_metal_has)": "Ga at 1.84 Å (4 O), Ga at 1.89 Å (5 O), Zn at 2.02 Å (5 O)", "initial-state_shift_in_r²SCAN_eV": -0.09, "cross-section_in_Mb_at_every_0.5_eV_from_528_eV": {"r²SCAN, whole hole": "0.00 0.00 0.00 0.00 0.00 0.00 0.00 0.02 0.07 0.19 0.39 0.63 0.85 0.95 0.89 0.92 1.09 1.19 1.16 1.16 1.03 0.79 0.68 0.65 0.63 0.55 0.45 0.42 0.40 0.34 0.29 0.28 0.29 0.32 0.32 0.28 0.25 0.25 0.27 0.29 0.31"}, "peaks_in_eV_(and_Mb)": {"r²SCAN, whole hole": "534.5 (0.95), 536.5 (1.19), 544.7 (0.32)", "r²SCAN, half a hole": "536.4 (1.19), 538.0 (1.32)", "LAK, whole hole": "536.4 (1.20)"}, "edge_eV": {"r²SCAN, whole hole": 532.67, "r²SCAN, half a hole": 532.72, "LAK, whole hole": 532.61}, "mean_energy_eV": {"r²SCAN, whole hole": 538.49, "r²SCAN, half a hole": 538.99, "LAK, whole hole": 538.47}}], "mean_spectrum_of_those_atoms": {"cross-section_in_Mb_at_every_0.5_eV_from_528_eV": {"r²SCAN, whole hole": "0.00 0.00 0.00 0.00 0.00 0.00 0.00 0.02 0.06 0.15 0.35 0.63 0.91 1.06 1.06 1.02 0.97 0.91 0.84 0.82 0.82 0.80 0.77 0.72 0.67 0.63 0.60 0.56 0.52 0.47 0.42 0.37 0.33 0.31 0.31 0.31 0.31 0.32 0.32 0.31 0.32", "r²SCAN, half a hole": "0.00 0.00 0.00 0.00 0.00 0.00 0.01 0.03 0.07 0.16 0.29 0.47 0.68 0.83 0.95 1.05 1.06 1.00 0.96 0.98 0.98 0.98 0.97 0.95 0.90 0.86 0.81 0.76 0.71 0.65 0.56 0.49 0.43 0.40 0.38 0.38 0.37 0.37 0.37 0.37 0.38", "LAK, whole hole": "0.00 0.00 0.00 0.00 0.00 0.00 0.01 0.02 0.07 0.17 0.37 0.64 0.89 1.03 1.05 1.03 0.97 0.89 0.80 0.77 0.77 0.76 0.72 0.68 0.64 0.60 0.57 0.53 0.50 0.46 0.42 0.37 0.33 0.31 0.30 0.30 0.31 0.31 0.31 0.31 0.32"}, "peaks_in_eV_(and_Mb)": {"r²SCAN, whole hole": "534.7 (1.07)", "r²SCAN, half a hole": "535.8 (1.07)", "LAK, whole hole": "534.9 (1.05)"}, "edge_eV": {"r²SCAN, whole hole": 532.79, "r²SCAN, half a hole": 532.86, "LAK, whole hole": 532.74}, "mean_energy_eV": {"r²SCAN, whole hole": 538.8, "r²SCAN, half a hole": 539.29, "LAK, whole hole": 538.77}}, "run_times": ["r²SCAN ground state, with core levels and field gradients, in VASP (174 atoms): 838 s on 16 vCPUs (Intel Xeon).", "r²SCAN single point with a core hole, and its absorption at that density, in VASP, 8 runs (174 atoms): 1,337 to 2,132 s each on 16 vCPUs (AMD EPYC, Intel Xeon).", "r²SCAN single point with half a core hole, and its absorption at that density, in VASP, 8 runs (174 atoms): 1,429 to 2,350 s each on 16 vCPUs (AMD EPYC, Intel Xeon).", "LAK single point with a core hole, and its absorption at that density, in VASP, 8 runs (174 atoms): 1,389 to 2,995 s each on 16 vCPUs (AMD EPYC, Intel Xeon).", "LAK ground state, with core levels and field gradients, in VASP (174 atoms): 752 s on 16 vCPUs (AMD EPYC)."]}